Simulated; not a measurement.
{"what": "The passage of one Hf atom through monolayer 1T-SnS₂ with no defect.", "series": ["Metals through monolayer 1T-SnS₂ with no defect (the metal changes)", "Hf through openings in monolayer 1T-SnS₂ (the opening changes)", "Hf through sheets with no defect (the sheet changes)"], "method": "Plane-wave PAW DFT in our DFT code, with a smooth cutoff about 330 eV, Gaussian smearing of 0.01 eV, a dipole correction and a search for lower electronic states at each minimum and top. Structures, and every value that names no other method, are from r²SCAN+rVV10 on Γ alone, at its own lattice constant. The values of HSE06+rVV10, rev-vdW-DF2, RPBE are single points at those structures, and not their own minima or saddles. HSE06's rVV10 has our DFT code's own fitted damping. RPBE has no dispersion. Each value under energies includes the change that r²SCAN+rVV10 gave on a Γ-centred 3×3 k-mesh. The periodic cell is neutral, with one guest, and the sheet free-standing, with no substrate, metal film or field. Energies are static, with no zero-point or thermal terms, and with collinear spin and no spin–orbit coupling.", "search": "The learned potential PET-MAD-S 1.6 proposed the structures: it dropped the atom on up to ten spots of each face (or of one, where they're alike) and put it at 16 random places in the sheet, all within 2.4 Å of the cell's middle, and relaxed 5 ways through, of which 3 had their minima relaxed in DFT. The minima and tops given here were then relaxed in r²SCAN+rVV10, with every atom free and the cell fixed, the tops by a climbing elastic band. The atom was also dropped on any of the usual sites that those lacked in r²SCAN+rVV10 itself. The path is the lowest over all those hops, which may be joined through copies by symmetry. Hops that looked far lower than the highest weren't climbed. No path was tried on which the atom stays behind in place of one of the sheet's, so a lower route may exist.", "lab_check": "The barriers are unchecked, as we found no measured one for a metal's passage through a known opening. Against related measurements, mostly on supported sheets or bulk crystals, r²SCAN+rVV10 missed two of our marks. Taking a top under the free atom's energy plus 0.3 eV as passable, it gave 4 of 5 reported outcomes (3 of them inferred with DFT's help), but not the only one that was blocked, Au at bilayer silica. For K on graphene it gave a binding 46% (0.46 eV) stronger, and a height just over 7% lower, than those on graphite, against marks of 25% and 7%. It met our marks on 6 bond lengths in graphene's holes (1.2% off on average; 4 are EXAFS fits of N-doped carbon powders) and on adatoms' sites and magnetism (5 of 6 right, but not Co's site).", "known_errors": "The search can miss a lower path or minimum. A second one, with other random starts and twice the effort, moved 5 of 58 random cases' barriers by over 0.1 eV: one down by 0.4 eV (53%), and four up by 8 to 14%. Another learned potential led DFT to a barrier over 0.1 eV lower in 2 of 27 (by 4 to 5%), and to such a deeper minimum in 1 of 28 (by 7% of its binding). Cells about twice as large moved 10 barriers by 0.05 eV on average (1.5% of their mean, but 45% of the smallest), and their binding energies by up to 7%, though the cases that depend most on the k-mesh weren't among them. In 4 cases VASP, on the same structures, differed by up to 0.02 eV in the barrier (at most 8%) and up to 0.13 eV in the binding energy (29% of that one).", "definitions": "A minimum counts if the guest has pulled none of the sheet's atoms from its place, or else only where no other was found. A landing is the lowest such one that an atom dropped from that side relaxed into, which can lie within the sheet, or at which the proposed paths stopped at over 2.0 Å from the middle on that side, if the way from there has the same top. A barrier is the path's top over that landing, so it leaves out the energy to get away again afterwards. The binding energy is the free atom's and the empty sheet's, less that of the deepest minimum that counts, which needn't lie on the path. A height is over the sheet's middle plane, as that lies about the atom. The solid metal is hcp Hf. An atom is out of its place if it has lost over half of its bonds or, except at a landing, if the guest has taken its site. Such exchanges weren't searched for, and can lie much deeper.", "doubts": ["Some of these results are doubtful; see the notes after them."], "empty_sheet": {"cell": "Sn16S32", "unstrained_lattice_constant_A": 3.655, "faces_are_alike": true, "widest_straight_channel_radius_to_the_nuclei_A": 1.21, "cell_moment_muB": {"r²SCAN+rVV10": 0.0, "HSE06+rVV10": 0.0, "rev-vdW-DF2": 0.0, "RPBE": 0.0}, "highest_filled_and_lowest_empty_level_from_the_upper_vacuum_eV": {"r²SCAN+rVV10": [-7.16, -5.14], "HSE06+rVV10": [-7.49, -4.97]}}, "free_atom_moment_muB": {"r²SCAN+rVV10": 2.0, "HSE06+rVV10": 2.0, "rev-vdW-DF2": 2.0, "RPBE": 2.0}, "outcome": "A trap lies on the path, out of which the atom has to climb about 3.4 eV in r²SCAN+rVV10, more than the barrier from above. In r²SCAN+rVV10 the cell's moment is 2 μB at the upper landing and 0 at the top, so the barrier assumes that the spin changes freely on the way.", "energies": {"barrier_from_above_eV": {"r²SCAN+rVV10": 1.44, "HSE06+rVV10": 1.07, "rev-vdW-DF2": 1.32, "RPBE": 1.39}, "binding_energy_eV": {"r²SCAN+rVV10": 6.6, "HSE06+rVV10": 6.35, "rev-vdW-DF2": 6.87, "RPBE": 5.99}, "top_over_the_free_atom_eV": {"r²SCAN+rVV10": -5.17, "HSE06+rVV10": -5.28, "rev-vdW-DF2": -5.55, "RPBE": -4.6}, "deepest_minimum_over_the_solid_metal_eV": {"r²SCAN+rVV10": 0.08}, "top_over_the_solid_metal_eV": {"r²SCAN+rVV10": 1.52}}, "landing_from_above": {"nearest_neighbours_A": {"S": [2.37, 2.37, 2.37], "Sn": [2.77]}, "guest_hirshfeld_moment_muB": 0.09, "guest_bader_charge_e": 1.89, "sheet_bonds_opened": ["S–Sn from 2.57 to 3.41 Å", "S–Sn from 2.57 to 3.41 Å", "S–Sn from 2.57 to 3.41 Å"], "largest_move_of_a_sheet_atom_A": 0.72, "cell_moment_muB": {"r²SCAN+rVV10": 2.0, "HSE06+rVV10": 2.0, "rev-vdW-DF2": 2.0, "RPBE": 2.0}, "about_the_moments": "On the finer k-mesh r²SCAN+rVV10 gives the cell 0.21 μB, so these moments, and the splitting of any levels, come partly from the coarser one.", "highest_filled_and_lowest_empty_level_from_the_upper_vacuum_eV": {"r²SCAN+rVV10": [-5.0, -4.88], "HSE06+rVV10": [-5.01, -4.72]}}, "top_of_the_path": {"height_A": 0.61, "nearest_neighbours_A": {"S": [2.4, 2.49, 2.57, 2.58], "Sn": [2.76, 2.79, 2.99]}, "guest_hirshfeld_moment_muB": 0.0, "guest_bader_charge_e": 1.98, "sheet_bonds_opened": ["S–Sn from 2.57 to 3.27 Å", "S–Sn from 2.57 to 3.08 Å", "S–Sn from 2.57 to 4.56 Å", "S–Sn from 2.57 to 3.32 Å", "S–Sn from 2.57 to 3.34 Å", "S–Sn from 2.57 to 3.14 Å"], "largest_move_of_a_sheet_atom_A": 1.99, "cell_moment_muB": {"r²SCAN+rVV10": 0.0, "HSE06+rVV10": 0.0, "rev-vdW-DF2": 0.0, "RPBE": 0.0}, "highest_filled_and_lowest_empty_level_from_the_upper_vacuum_eV": {"r²SCAN+rVV10": [-6.14, -5.12], "HSE06+rVV10": [-6.36, -4.96]}, "energy_of_bending_the_sheet_alone_eV": 7.02}, "lower_minimum_with_an_atom_of_the_sheet_out_of_its_place": {"under_the_deepest_that_counts_eV": 2.47, "height_A": -0.34, "from_the_axis_A": 3.17, "nearest_neighbours_A": {"S": [2.45, 2.45, 2.45, 2.68, 2.68, 2.68]}, "sheet_bonds_opened": ["S–Sn from 2.57 to 5.07 Å", "S–Sn from 2.57 to 5.07 Å", "S–Sn from 2.57 to 5.06 Å"]}, "path": {"about": "From above to below, in r²SCAN+rVV10, without the finer mesh. Energies count from the landing from above, and the images' include the smearing's entropy.", "steps": [{"minimum_eV": 0.0, "nearest_neighbours_A": {"S": [2.37, 2.37, 2.37], "Sn": [2.77]}}, {"hop": "climbed", "top_eV": 0.91, "images_height_A": [2.44, 2.41, 2.22, 1.86, 1.8, 1.79, 1.52, 1.17], "images_eV": [0.0, 0.03, 0.41, 0.91, 0.58, 0.29, 0.25, 0.15], "images_cell_moment_muB": [2.0, 0.0, 0.0, 0.0, 0.0, 0.0, 0.0, 0.0]}, {"minimum_eV": 0.15, "height_A": 1.17, "nearest_neighbours_A": {"S": [2.38, 2.47, 2.47, 2.63], "Sn": [2.77, 2.77, 3.04]}}, {"hop": "a copy of another by symmetry", "top_eV": 1.44, "images_height_A": [1.17, 1.15, 1.15, 0.97, 0.61, 0.08, -0.17, -0.27, -0.34], "images_eV": [0.15, 0.4, 0.18, 0.73, 1.44, 0.22, -1.35, -2.2, -2.47], "images_cell_moment_muB": [0.0, 0.0, 0.0, 0.0, 0.0, 0.0, 0.0, 0.0, 2.0], "its_dips_relaxed": [{"minimum_eV": 0.15, "height_A": 1.17, "nearest_neighbours_A": {"S": [2.38, 2.47, 2.47, 2.63], "Sn": [2.77, 2.77, 3.04]}}]}, {"minimum_eV": -2.47, "height_A": -0.34, "nearest_neighbours_A": {"S": [2.45, 2.45, 2.45, 2.68, 2.68, 2.68]}}, {"hop": "climbed", "top_eV": 0.95, "images_height_A": [-0.34, -0.54, -1.15, -2.35, -2.44], "images_eV": [-2.47, -1.81, 0.95, 0.12, 0.0], "images_cell_moment_muB": [2.0, 2.0, 2.0, 0.0, 2.0]}, {"minimum_eV": 0.0, "nearest_neighbours_A": {"S": [2.37, 2.37, 2.37], "Sn": [2.77]}}], "higher_paths_tops_eV": [1.49, 2.03]}, "structures": {"about": "Cartesian positions in Å, from r²SCAN+rVV10, of the guest and of 24 of the sheet's atoms about its way.", "cell": [[14.62, 0.0, 0.0], [-7.31, 12.662, 0.0], [0.0, 0.0, 17.0]], "empty": ["Sn -0.91 1.58 0.00", "S 0.91 0.53 1.46", "S -0.91 -0.53 -1.46", "S -0.91 3.69 1.46", "S -2.74 2.64 -1.46", "Sn 2.74 -4.75 0.00", "Sn 0.91 -1.58 0.00", "S 2.74 -2.64 1.46", "S 0.91 -3.69 -1.46", "Sn 2.74 1.58 0.00", "S 4.57 0.53 1.46", "S 2.74 -0.53 -1.46", "Sn 0.91 4.75 0.00", "S 2.74 3.69 1.46", "S 0.91 2.64 -1.46", "Sn 4.57 -1.58 0.00", "S 4.57 -3.69 -1.46", "Sn 6.40 1.58 0.00", "S 6.40 -0.53 -1.46", "S 4.57 2.64 -1.46", "S -2.74 0.53 1.46", "Sn -0.91 -4.75 0.00", "Sn -2.74 -1.58 0.00", "S -0.91 -2.64 1.46"], "landing_from_above": ["Hf 0.91 -1.58 2.05", "Sn -0.98 1.63 0.00", "S 0.91 0.77 1.75", "S -1.04 -0.45 -1.62", "S -0.96 3.71 1.50", "S -2.75 2.67 -1.49", "Sn 2.75 -4.83 0.00", "Sn 0.91 -1.58 -0.72", "S 2.95 -2.76 1.75", "S 0.91 -3.84 -1.62", "Sn 2.80 1.63 0.00", "S 4.58 0.54 1.47", "S 2.87 -0.45 -1.62", "Sn 0.91 4.76 0.06", "S 2.78 3.71 1.50", "S 0.91 2.61 -1.41", "Sn 4.65 -1.55 0.00", "S 4.55 -3.68 -1.41", "Sn 6.42 1.60 -0.04", "S 6.43 -0.54 -1.49", "S 4.58 2.67 -1.49", "S -2.76 0.54 1.47", "Sn -0.93 -4.83 0.00", "Sn -2.82 -1.55 0.00", "S -1.12 -2.76 1.75"], "top_of_the_path": ["Hf 2.87 -0.12 0.53", "Sn -0.87 1.57 0.07", "S 0.59 -0.01 1.49", "S -1.09 -0.43 -1.71", "S -0.97 3.71 1.60", "S -2.70 2.65 -1.43", "Sn 2.76 -4.74 -0.25", "Sn 0.63 -1.77 -0.57", "S 2.46 -2.59 1.16", "S 0.87 -3.88 -1.87", "Sn 2.88 2.30 1.85", "S 4.91 0.38 2.02", "S 2.32 -0.39 -1.79", "Sn 0.85 4.78 0.14", "S 2.87 4.62 2.19", "S 1.13 2.60 -0.96", "Sn 4.87 -1.74 -0.56", "S 4.64 -3.86 -1.81", "Sn 6.42 1.55 0.35", "S 6.62 -0.33 -1.58", "S 4.23 2.36 -0.61", "S -2.74 0.46 1.40", "Sn -0.96 -4.82 -0.31", "Sn -2.79 -1.60 -0.22", "S -0.95 -2.74 1.10"]}, "notes_on_the_results": {"doubts": ["The finer k-mesh moved r²SCAN+rVV10's binding energy from 7.06 to 6.60 eV, so it probably depends on the cell's size too. On that mesh the guest leaves a band partly filled, which at this coverage costs an energy that a lone atom wouldn't pay."]}, "run_times": ["relaxation with r²SCAN+rVV10 in our DFT code (3 atoms): 7 s on 8 vCPUs (AMD EPYC).", "starting structures, relaxed by the learned potential PET-MAD-S 1.6 (48 atoms): 23 s on 4 vCPUs (AMD EPYC).", "r²SCAN+rVV10 relaxations in our DFT code, with searches for lower electronic states, 20 runs (48 to 49 atoms): 19 to 243 s each on 16 vCPUs (AMD EPYC, Intel Xeon).", "a search for resting places and paths, by the learned potential PET-MAD-S 1.6 (49 atoms): 544 s on 8 vCPUs (Intel Xeon).", "r²SCAN+rVV10 climbing elastic band in our DFT code, with a search for lower electronic states at its top, 12 runs (49 atoms): 122 to 4,899 s each on 16 vCPUs (AMD EPYC, Intel Xeon).", "single points in our DFT code, with searches for lower electronic states, by r²SCAN+rVV10, rev-vdW-DF2, RPBE, 4 runs (1 to 49 atoms): 61 to 844 s each on 16 vCPUs (AMD EPYC, Intel Xeon).", "HSE06+rVV10 single point in our DFT code, started from r²SCAN+rVV10's, with searches for lower electronic states, 2 runs (49 atoms): 18 to 30 s each on one H100.", "single points in our DFT code, with searches for lower electronic states, by r²SCAN+rVV10 (48 atoms): 108 s on 16 vCPUs (Intel Xeon).", "HSE06+rVV10 single point in our DFT code, started from r²SCAN+rVV10's, with searches for lower electronic states, 2 runs (1 to 48 atoms): 17 to 22 s each on one H200.", "r²SCAN+rVV10 relaxation of the solid metal in our DFT code (2 atoms): 21 s on 8 vCPUs (AMD EPYC)."]}